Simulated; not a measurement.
{"series": "Fe on Al's site in AlAs, at each charge, as a scatterer of heat", "what_changes": "the charge", "about": "These values are gathered from the members' own records, and the series may have further members that aren't given here. A pair of members is compared in the methods that have both. The methods disagree on it if two put it in opposite orders, each by more than any stated margin, and it's otherwise too close to tell if one is within that margin. Signs are counted likewise. A percentage is null where the mean size is within the margin. Agreement between methods doesn't show that they're right.", "quantities": [{"quantity": "the thermal resistivity that 1e20 defects per cm³ add at 300 K, in m K/kW", "methods_and_checks": ["Each value is from VASP's force constants in that method, our T-matrix for one defect, and phono3py's Boltzmann equation, with our own sum over the three lowest branches. HSE06 and PBEsol take part of their force constants from r²SCAN, so the three aren't independent. Scattering by free carriers is left out, and for dopants that give them the measured added resistivity is typically four times r²SCAN's. For other impurities r²SCAN's is typically off by a factor of 1.6, either way. Both missed our pass mark of 1.5. Defects nearly always lower the conductivity, so the tally of signs says little here."], "members": [{"member": "a charge of 0", "r²SCAN": 8.33, "HSE06": 9.24, "PBEsol": 9.18}, {"member": "a charge of −1", "r²SCAN": 11.1, "HSE06": 11.4}], "agreement": {"all methods": {"on_each_member's_sign": {"agree": 2, "disagree": 0}, "on_each_pair's_order": {"agree": 1, "disagree": 0}}, "HSE06 against r²SCAN": {"on_each_member's_sign": {"agree": 2, "disagree": 0}, "on_each_pair's_order": {"agree": 1, "disagree": 0}, "mean_difference": 0.605, "mean_absolute_difference_as_percent_of_the_mean_size": 6.2, "mean_absolute_difference_in_changes_between_members_as_percent_of_their_mean_size": 22.0}}}, {"quantity": "the fall in the conductivity, as a mean over directions, at 300 K with 1e20 defects per cm³, in per cent", "methods_and_checks": ["Each value is from VASP's force constants in that method, our T-matrix for one defect, and phono3py's Boltzmann equation, with our own sum over the three lowest branches. HSE06 and PBEsol take part of their force constants from r²SCAN, so the three aren't independent. Scattering by free carriers is left out, and for dopants that give them the measured added resistivity is typically four times r²SCAN's. For other impurities r²SCAN's is typically off by a factor of 1.6, either way. Both missed our pass mark of 1.5. Defects nearly always lower the conductivity, so the tally of signs says little here."], "members": [{"member": "a charge of 0", "r²SCAN": 45.4, "HSE06": 47.9, "PBEsol": 39.3}, {"member": "a charge of −1", "r²SCAN": 52.6, "HSE06": 53.1}], "agreement": {"margin": 1.0, "all methods": {"on_each_member's_sign": {"agree": 2, "disagree": 0}, "on_each_pair's_order": {"agree": 1, "disagree": 0}}, "HSE06 against r²SCAN": {"on_each_member's_sign": {"agree": 2, "disagree": 0}, "on_each_pair's_order": {"agree": 1, "disagree": 0}, "mean_difference": 1.5, "mean_absolute_difference_as_percent_of_the_mean_size": 3.1, "mean_absolute_difference_in_changes_between_members_as_percent_of_their_mean_size": 27.8}}}, {"quantity": "the guest's mean stiffness against being moved alone, as a change in per cent from that of the atom that it replaces", "methods_and_checks": ["Each value is from VASP's force constants in that method, our T-matrix for one defect, and phono3py's Boltzmann equation, with our own sum over the three lowest branches. HSE06 and PBEsol take part of their force constants from r²SCAN, so the three aren't independent. Scattering by free carriers is left out, and for dopants that give them the measured added resistivity is typically four times r²SCAN's. For other impurities r²SCAN's is typically off by a factor of 1.6, either way. Both missed our pass mark of 1.5."], "members": [{"member": "a charge of 0", "r²SCAN": -12.0, "HSE06": -13.0, "PBEsol": -7.0}, {"member": "a charge of −1", "r²SCAN": -20.0, "HSE06": -21.0}], "agreement": {"margin": 2.0, "all methods": {"on_each_member's_sign": {"agree": 2, "disagree": 0}, "on_each_pair's_order": {"agree": 1, "disagree": 0}}, "HSE06 against r²SCAN": {"on_each_member's_sign": {"agree": 2, "disagree": 0}, "on_each_pair's_order": {"agree": 1, "disagree": 0}, "mean_difference": -1.0, "mean_absolute_difference_as_percent_of_the_mean_size": 6.2, "mean_absolute_difference_in_changes_between_members_as_percent_of_their_mean_size": 0.0}}}]}